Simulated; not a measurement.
{"formula": "V4AuC2Sb", "space_group": "P-6m2", "property": "magnetic ground state among collinear orders", "method": {"name": "r²SCAN", "program": "dft", "known_error": "On metals of V to Ni other than oxides and halides in our tests, it told rightly whether a magnet has a net moment or is an antiferromagnet in 82 of 96, made strong magnets' net moments 14% too large on average, and gave moments to 13 of 22 that have no magnetic order. Its competing phases and elements may have used any of our builds. Put on one zero, their energies agreed within 0.13 meV per atom in nine of ten, but about one magnetic run in fifty ended in another state."}, "notes": ["The moments are spins alone, and a site's is that within a sphere whose radius is about 0.4 of its atom's shortest bond.", "A label such as V1 counts that element's sites, in the structure's order.", "The values with spin–orbit coupling rest on a further run, with no atom moved and the spins started along c. All the others leave it out.", "The polarisation is averaged over about 0.1 eV.", "Moments that are too large can reverse the polarisation's sign, as they do in iron.", "In our tests r²SCAN made most magnetic metals' net moments too large, a few by over half. A weak moment can be several times too large, and even a large one may not be real."], "caution": "Some of these results are doubtful; see the notes after them.", "structure": {"cell": {"a": 3.077, "c": 12.682}, "sites": [["V", "2g", 0, 0, 0.3289], ["V", "2h", "1/3", "2/3", 0.1714], ["Au", "1a", 0, 0, 0], ["C", "2i", "2/3", "1/3", 0.2491], ["Sb", "1d", "1/3", "2/3", 0.5]], "relaxed_in": "r²SCAN", "starting_structure": "a calculated one from the Open Quantum Materials Database"}, "values": {"magnetic_order": "ferromagnetic", "kind_of_order_is_decided_in_this_method": false, "net_moment_μB_per_formula_unit": 0.53, "magnetisation_T": 0.059, "site_moments_μB": {"V1": 0.36, "V2": -0.15}, "spin_polarisation_at_fermi_level_percent": 15, "with_spin_orbit": {"sizes_of_spin_moments_μB": {"V": {"from": 0.16, "to": 0.44}}, "net_spin_moment_μB_per_formula_unit": 0.73}, "without_it_on_the_same_k_points": {"sizes_of_spin_moments_μB": {"V": {"from": 0.16, "to": 0.43}}, "net_spin_moment_μB_per_formula_unit": 0.71}, "list_of_orders": [{"order": "spins opposed in all of the V1–V2 pairs at 2.67 Å, none of the V1–V1 pairs at 3.08 Å and all of the V2–V2 pairs at 4.35 Å", "energy_meV_per_magnetic_atom": -0.4}, {"order": "parallel spins", "energy_meV_per_magnetic_atom": 0}, {"order": "spins opposed in 2/3 of the V1–V1 pairs at 3.08 Å (0.2 μB on only half of the V)", "energy_meV_per_magnetic_atom": 5.1}]}, "ground_state": {"method": "r²SCAN", "program": "dft", "energy_above_hull_meV_per_atom": 111}, "notes_on_the_results": {"notes": ["By their coarse meshes of k-points, the list's energies can be several meV off.", "The magnetic order is undecided, since the lowest states are too close to rank with confidence. One of them has opposed spins and no net moment, and the values are for another. DFT often gives a metal weak moments that the real one lacks, so this one's may not be real.", "No state is clearly lower than this one, of those found from 19 collinear starts. The list's distances and energies, per magnetic atom, are from rougher runs with fewer k-points, on the structure relaxed from parallel spins. With the full k-points, and relaxed only where that promised a gain, the best other state lies 0.4 meV per magnetic atom lower. That is so slight that parallel spins are shown by convention. The list leaves out the state without moments, which lies at +6.8. The atoms that count as magnetic here are half of the V.", "Its states at the Fermi level have no value with spin–orbit coupling, since the ground state and the further runs with it and without it don't all have the same net moment, which may or may not be the coupling's doing."]}}